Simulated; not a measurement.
{"formula": "LiCaTmF6", "space_group": "P4_2nm", "property": "point defect", "of": {"defect": "interstitial F"}, "method": {"name": "HSE06 supercell at one k-point, with the atoms held where r²SCAN left them after a search in PBEsol, and corrected for its size", "program": "VASP 6.6.1, with our DFT code for the band gap and the permittivities, and pydefect 0.10.1 for the correction"}, "notes": ["Charges from +1 to −1 were calculated, in a supercell of 72 atoms whose images lie 10.0 Å apart. There, at one mean-value k-point, away from Γ, VASP relaxed nine defect structures with PBEsol, and then, with r²SCAN, the best at each charge that the defect held. A relaxation stops, often at its first step in the second functional, once it is predicted to gain under 4 meV more in the first or 8 meV in the second, and that gain is counted. One that runs out of steps may have up to 50 meV left. The size correction (after Kumagai and Oba) uses a static permittivity of 7.3 to 8.4 by axis.", "Only its likeliest places were calculated, so a lower one may have been missed. Only the nearest neighbours are listed, so longer bonds may be left out.", "The remaining notes are on the crystal's structure and ground state.", "Tm is calculated as trivalent, with its 4f electrons held in the core, so their moment and levels are left out. Its PAW file is pslibrary's, regenerated with an added f projector that was set by agreement with VASP.", "Tm's empty 4f level may really lie below the conduction band, and narrow the gap.", "The gap in r²SCAN is usually too narrow, unless a real 4f level lies inside it."], "caution": "Some of these results are doubtful; see the notes after them.", "values": {"host_band_gap_eV": 9.25, "stable_charges": [1, -1], "transition_levels": [{"charges": "+1/-1", "above_valence_band_eV": 1.09, "below_conduction_band_eV": 8.16}]}, "structure": {"cell": {"a": 4.992, "c": 10.065}, "sites": [["Li", "2a", 0, 0, 0], ["Ca", "2a", 0, 0, 0.3307], ["Tm", "2a", 0, 0, 0.6644], ["F", "4c", 0.1859, 0.1859, 0.8314], ["F", "4c", 0.1982, 0.1982, 0.1565], ["F", "4c", 0.2022, 0.2022, 0.5066]], "relaxed_in": "r²SCAN", "starting_structure": "a calculated one from the Alexandria database"}, "ground_state": {"method": "r²SCAN", "program": "our DFT code", "energy_above_hull_meV_per_atom": 112, "magnetic_order_without_4f_moments": "none"}, "notes_on_the_results": {"notes": ["VASP then ran HSE06 on three of the defect's structures and on the perfect cell, with the atoms held. Those are the states that were stable in r²SCAN or might become so, and the hybrid hasn't tested any other charge. The valence-band top is the perfect cell's highest level, moved by r²SCAN's step from its k-point to the true top, and the gap of 9.3 eV is HSE06's by our DFT code. The 4f electrons of Tm are held in the core, so any band edge, level or trapping that they would bring is left out.", "As the Fermi level rises through the gap, the defect's charge goes from +1 to −1. (+1/−1) lies 1.09 eV above the valence-band top and 8.16 eV below the conduction-band bottom. It takes more than one electron at once (negative U), and there the charge 0 lies 0.18 eV higher.", "Counting from the valence-band top, the study from r²SCAN's energies, in the same gap, has (+1/−1) at 1.23 eV.", "At a charge of −1, it has 2 Tm at 2.29 to 2.33 Å, 1 Ca at 2.39 Å and 5 F at 2.57 to 2.76 Å, and one F atom has moved 1.2 Å away from it. At a charge of +1, it has 2 F at 1.61 to 1.87 Å, and one Tm atom has moved 1.1 Å away from it.", "At a charge of +1, HSE06 leaves a force of 1.2 eV/Å, net of any in the perfect cell, on an atom, so that state might gain up to some tenths of an eV by relaxing.", "At a charge of +1 at least one starting structure didn't settle, or rearranged the whole cell, and is left out.", "HSE06 often makes so wide a gap too narrow, by a few tenths of an eV or, in the widest, by over 2 eV, so levels may lie further from one edge or both than is given, and one just inside the true gap may be missed."], "on_the_method": {"known_error": "This sort of defect wasn't checked systematically, but donors' levels deeper than 0.1 eV were 0.3 eV from measured ones on average, and anion vacancies' 0.5 eV."}}, "run_times": {"this_property": ["Our DFT code, r²SCAN single point (18 atoms, 75 k-points): 27 s on 4 vCPUs (Intel Xeon).", "Our DFT code, HSE06 single point (18 atoms, 18 k-points): 24 s on 16 vCPUs (Intel Xeon).", "Our DFT code, r²SCAN single point with band energies (18 atoms, 64 k-points, bands at 4 k-points): 14 s on 4 vCPUs (Intel Xeon).", "Our DFT code, r²SCAN DFPT Γ-point phonons, permittivity and Born charges with their ground state (18 atoms, 75 k-points): 9.6 min on 16 vCPUs (Intel Xeon).", "pydefect, finite-size charge corrections, 11 runs: 2 s each on 4 vCPUs (Intel Xeon), summing to 22 s.", "Its runs, timed or not, include those on the perfect crystal, and the semilocal search for the defect's structures."]}}